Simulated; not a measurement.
{"formula": "NaLi2Tl3Br6", "space_group": "C2/m", "property": "spin–orbit splittings at the band edges", "method": {"name": "r²SCAN with spin–orbit coupling", "program": "dft", "known_error": "In our tests on 11 semiconductors with no atom heavier than tellurium, r²SCAN's split-off energies were typically 5% under the measured ones (in Carrier and Wei, arXiv:cond-mat/0403409), while its gaps are usually too narrow, and its spin splittings have had only one test against measurement (Sakano et al., arXiv:1205.3005)."}, "notes": ["The bands, and so the gap, were made self-consistent with spin–orbit coupling, with no atom moved.", "The crystal has an inversion, which with time reversal keeps every level twofold, so no band's spins are split.", "Coordinates of k are in the reciprocal axes of the conventional cell.", "The remaining notes are on the crystal's structure and ground state.", "Without spin–orbit coupling, the gap in r²SCAN+rVV10 of a halide of Tl or Pb is typically about 10% too narrow.", "With spin–orbit coupling a gap in r²SCAN+rVV10 is usually too narrow, so it needn't be nearer the real one than the gap without."], "structure": {"cell": {"a": 19.179, "b": 4.194, "c": 8.894, "beta": 108.76}, "sites": [["Na", "2a", 0, 0, 0], ["Li", "4i", 0.3287, 0, 0.6624], ["Tl", "2c", 0, 0, 0.5], ["Tl", "4i", 0.3379, 0, 0.1775], ["Br", "4i", 0.1645, 0, 0.1088], ["Br", "4i", 0.179, 0, 0.5518], ["Br", "4i", 0.4794, 0, 0.7623]], "relaxed_in": "r²SCAN+rVV10", "starting_structure": "a calculated one from the Alexandria database"}, "values": {"r²SCAN_gap_without_the_coupling_eV": 2.62, "r²SCAN_gap_with_the_coupling_eV": 2.44, "valence_top_at": "zone-boundary point k = (1, 0, −0.5)", "conduction_bottom_at": "zone-boundary point k = (1, 0, 0)", "valence_spin_splitting_meV": 0, "valence_spin_splitting_coefficient_α_eV_Å": 0, "conduction_spin_splitting_meV": 0, "conduction_spin_splitting_coefficient_α_eV_Å": 0}, "ground_state": {"method": "r²SCAN+rVV10", "program": "dft", "energy_above_hull_meV_per_atom": 44, "magnetic_order": "none"}, "notes_on_the_results": {"notes": ["Without the coupling, neither edge is a threefold level that lies clear of the other bands, so no split-off energy is given."]}, "run_times": {"this_property": ["r²SCAN single point, 2 runs (12 atoms): 10 s (36 k-points) and 20 s (135 k-points) on 4 vCPUs (Intel Xeon).", "r²SCAN single point with band energies (12 atoms, 36 k-points, bands at 66 k-points): 7 s on 16 vCPUs (Intel Xeon).", "r²SCAN single point with band energies (12 atoms, 36 k-points, bands at 43 k-points): 26 s on 4 vCPUs (Intel Xeon).", "r²SCAN+SOC single point with band energies (12 atoms, 36 k-points, with a search for the band edges over many further k-points): 24 s on 16 vCPUs (Intel Xeon).", "Together these used 12 vCPU-minutes."]}}